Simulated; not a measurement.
{"material": "amorphous Si₆₇Al₂₄Ba₉ oxynitride with 48% N", "family": "silicate glasses and oxynitrides", "design": {"base": "Si", "second": "Al", "second_percent": 24, "third": "Ba", "third_percent": 9, "fourth": null, "fourth_percent": 0, "nitrogen": 48}, "nominal_atomic_percent": {"Al": 9.82, "Ba": 3.68, "N": 28.36, "O": 30.72, "Si": 27.42}, "method": "One cell of this glass, which learned potentials quenched from the melt and DFT then relaxed. One cell's values scatter about the glass's. Springs kept the hot anions from pairing. So fast a quench leaves more disorder than a real glass has, and the composition may really crystallise or unmix. VASP then calculated the cells in r²SCAN+rVV10 at one k-point, without spin. A cell counts as relaxed if no force is over 0.15 eV/Å. A learned potential proposes how the ions follow a strain or a field, and directions in which it slides are pinned. That can leave one cell's modulus a fifth too high. The moduli are Voigt's averages, an upper bound. Neighbours are counted within 1.32 times the cation's usual distance to its three nearest anions, and their means are over the cations. The mean bond length averages each kind of bond's median. The formation energy is from the elements' crystals and molecules, whose runs had their own cutoff and k-meshes, with no correction. The electrons' responses are plain r²SCAN's. The spectrum is of independent electrons on a finer mesh, with the empty bands raised by HSE06's shift. Tauc's line is fitted where α is 30,000 to 200,000 per cm, and no gap is given where it ends well below the cells' lowest transitions. The index is at 633 nm, from ε∞ in a finite field, with that spectrum's dispersion.", "check_against_measurements": {"summary": "Against measurements on dense films and bulk glasses of oxides and oxynitrides, this method's mean error, and its root-mean-square error in a change, were: density 1% low and 5% (45 cases); Young's modulus 18% low and 21% (29 cases); index 1% high and 3% (34 cases); dielectric constant κ 3% low and 37% (76 cases); Tauc gap 13% low and 23% (31 cases, and 1 with no value). Over amorphous materials of all sorts, they were 1% high and 2% for 50 bond lengths, and 1% high and 13% for 53 coordination numbers. No formation energy or thermal conductivity was compared.", "properties": {"density": {"bar": "met", "least_change_taken_as_resolved": "12%"}, "Young's modulus": {"bar": "missed, with an error in a change of 21% (23% among films), against a bar of 11% and 64% for predicting no change", "least_change_taken_as_resolved": "26%"}, "refractive index": {"bar": "missed, with an error in a change of 4.1% among films, against a bar of 3.5% and 19% for predicting no change", "least_change_taken_as_resolved": "7%"}, "dielectric constant κ": {"bar": "missed, with an error in a change of 37% (45% among films), against a bar of 15% and 90% for predicting no change", "least_change_taken_as_resolved": "45%"}, "Tauc gap": {"bar": "missed, with an error in a change of 23%, against a bar of 9% and 39% for predicting no change", "least_change_taken_as_resolved": "26%"}, "mean bond length": {"bar": "missed, with an error in a change of 2.7% among films, against a bar of 2% and 22% for predicting no change", "least_change_taken_as_resolved": "4%"}, "mean coordination number": {"bar": "missed, with an error in a change of 13% (15% among films), against a bar of 10% and 69% for predicting no change", "least_change_taken_as_resolved": "17%"}}}, "atoms_in_the_cell": {"Al": 10, "Ba": 4, "N": 28, "O": 31, "Si": 27}, "density_g_per_cm3": 3.233, "youngs_modulus_gpa": 151.515, "mean_coordination": 4.537, "mean_bond_length_angstrom": 1.941, "formation_energy_ev_per_atom": -2.135, "static_dielectric_constant": 8.361, "refractive_index": 1.792, "tauc_gap_ev": 5.171, "bulk_modulus_gpa": 112.053, "shear_modulus_gpa": 59.435, "electronic_dielectric_constant": 3.141, "hse06_gap_between_levels_at_gamma_ev": 4.195, "failures": [], "structure_from_the_learned_potential": {"cubic_cell_side_angstrom": 10.825, "positions_angstrom": {"Al": [[0.784, 7.685, 9.19], [6.244, 1.179, 7.316], [10.572, 2.703, 9.407], [8.99, 7.7, 0.636], [4.239, 5.083, 4.099], [7.083, 7.3, 4.12], [1.715, 4.833, 8.489], [3.28, 1.848, 8.532], [9.727, 10.511, 5.184], [8.451, 5.362, 2.348]], "Ba": [[7.066, 0.406, 3.187], [3.347, 10.608, 5.241], [2.175, 7.845, 1.588], [10.703, 10.675, 0.568]], "N": [[3.382, 9.034, 7.747], [0.892, 3.941, 4.279], [5.337, 7.576, 1.03], [7.892, 8.43, 7.915], [7.672, 3.899, 3.549], [2.96, 3.628, 9.014], [5.685, 8.703, 9.417], [4.693, 2.397, 10.66], [6.62, 0.825, 9.244], [1.56, 1.926, 5.551], [6.824, 5.153, 1.472], [4.08, 0.11, 9.232], [0.368, 10.456, 6.272], [5.809, 10.193, 6.916], [0.786, 4.46, 1.568], [10.554, 2.256, 7.585], [10.673, 8.215, 7.657], [4.042, 9.199, 2.969], [9.703, 1.581, 4.86], [5.362, 10.474, 0.775], [8.064, 1.396, 7.275], [6.537, 7.731, 5.751], [8.636, 6.674, 3.574], [3.617, 3.929, 5.485], [5.943, 4.947, 5.651], [9.439, 5.907, 0.881], [1.876, 0.736, 8.215], [10.337, 8.771, 4.645]], "O": [[9.866, 8.183, 9.97], [4.467, 1.857, 7.124], [7.685, 8.963, 0.537], [4.038, 6.726, 6.308], [1.025, 6.541, 10.535], [6.226, 2.568, 5.666], [0.469, 6.588, 3.28], [6.655, 8.688, 3.126], [0.751, 2.203, 0.015], [1.615, 9.184, 9.772], [7.202, 6.666, 10.144], [2.77, 5.616, 3.244], [8.586, 3.787, 6.113], [0.16, 4.466, 9.594], [8.053, 10.013, 5.486], [4.279, 1.092, 2.629], [4.828, 3.854, 2.814], [1.851, 8.025, 5.881], [6.24, 2.355, 1.753], [4.894, 5.201, 10.403], [0.575, 1.853, 2.64], [2.102, 6.661, 8.252], [2.479, 10.478, 1.203], [5.29, 6.62, 3.587], [5.424, 3.829, 8.12], [10.02, 8.46, 1.965], [5.967, 6.428, 7.98], [2.844, 2.857, 1.635], [1.309, 4.504, 6.859], [9.29, 10.469, 8.984], [9.073, 1.97, 9.952]], "Si": [[4.438, 2.495, 1.677], [1.945, 3.658, 5.659], [4.957, 3.484, 6.482], [2.868, 7.538, 7.067], [4.91, 9.694, 8.281], [8.277, 0.995, 8.918], [3.933, 10.477, 1.85], [6.021, 6.085, 0.37], [0.387, 8.752, 6.133], [5.213, 8.038, 2.701], [7.115, 9.139, 6.484], [10.014, 7.636, 3.429], [5.673, 6.458, 6.401], [6.457, 3.831, 2.396], [0.819, 1.109, 6.946], [0.046, 5.343, 0.262], [1.216, 5.137, 3.13], [2.54, 10.132, 8.835], [7.252, 3.887, 5.191], [5.327, 0.829, 10.288], [1.268, 2.82, 1.419], [9.387, 8.892, 8.536], [6.767, 7.527, 8.823], [6.075, 8.977, 0.244], [9.226, 2.304, 6.477], [4.549, 3.842, 9.557], [0.365, 2.281, 4.249]]}}, "structure_relaxed_by_dft": {"cubic_cell_side_angstrom": 10.819, "positions_angstrom": {"Al": [[0.775, 7.676, 9.183], [6.242, 1.186, 7.286], [10.563, 2.697, 9.404], [8.981, 7.7, 0.627], [4.233, 5.083, 4.084], [7.082, 7.307, 4.114], [1.709, 4.834, 8.494], [3.271, 1.845, 8.529], [9.731, 10.504, 5.178], [8.451, 5.356, 2.346]], "Ba": [[7.075, 0.404, 3.176], [3.34, 10.623, 5.238], [2.167, 7.839, 1.572], [10.712, 10.659, 0.55]], "N": [[3.38, 9.031, 7.748], [0.893, 3.94, 4.274], [5.323, 7.575, 1.032], [7.885, 8.42, 7.907], [7.674, 3.896, 3.552], [2.954, 3.622, 9.017], [5.68, 8.698, 9.408], [4.706, 2.407, 10.674], [6.611, 0.823, 9.226], [1.556, 1.934, 5.561], [6.819, 5.145, 1.468], [4.08, 0.12, 9.223], [0.389, 10.45, 6.258], [5.804, 10.189, 6.897], [0.781, 4.454, 1.564], [10.545, 2.255, 7.584], [10.673, 8.21, 7.644], [4.029, 9.196, 2.98], [9.701, 1.581, 4.863], [5.353, 10.471, 0.773], [8.06, 1.396, 7.27], [6.533, 7.724, 5.748], [8.633, 6.675, 3.567], [3.615, 3.941, 5.478], [5.944, 4.937, 5.654], [9.426, 5.909, 0.879], [1.859, 0.732, 8.232], [10.349, 8.777, 4.622]], "O": [[9.863, 8.173, 9.955], [4.449, 1.857, 7.112], [7.682, 8.964, 0.537], [4.042, 6.715, 6.325], [1.021, 6.527, 10.521], [6.223, 2.552, 5.675], [0.473, 6.589, 3.267], [6.638, 8.689, 3.124], [0.755, 2.195, 0.012], [1.619, 9.165, 9.778], [7.198, 6.673, 10.154], [2.769, 5.615, 3.231], [8.58, 3.787, 6.117], [0.155, 4.454, 9.588], [8.062, 9.996, 5.479], [4.28, 1.089, 2.648], [4.826, 3.853, 2.808], [1.857, 8.009, 5.873], [6.246, 2.344, 1.768], [4.879, 5.209, 10.398], [0.571, 1.851, 2.639], [2.099, 6.658, 8.25], [2.482, 10.486, 1.196], [5.284, 6.611, 3.593], [5.416, 3.82, 8.12], [10.015, 8.46, 1.95], [5.978, 6.417, 7.977], [2.845, 2.854, 1.644], [1.311, 4.508, 6.861], [9.29, 10.459, 8.972], [9.069, 1.957, 9.956]], "Si": [[4.438, 2.493, 1.687], [1.945, 3.667, 5.657], [4.943, 3.482, 6.482], [2.869, 7.535, 7.068], [4.912, 9.697, 8.274], [8.268, 0.99, 8.908], [3.935, 10.472, 1.858], [6.011, 6.085, 0.376], [0.394, 8.745, 6.119], [5.195, 8.03, 2.705], [7.112, 9.13, 6.477], [10.008, 7.635, 3.417], [5.676, 6.45, 6.399], [6.461, 3.827, 2.396], [0.817, 1.107, 6.952], [0.033, 5.334, 0.261], [1.212, 5.135, 3.122], [2.538, 10.126, 8.842], [7.249, 3.879, 5.192], [5.327, 0.838, 10.28], [1.27, 2.817, 1.417], [9.383, 8.881, 8.52], [6.765, 7.521, 8.823], [6.069, 8.976, 0.243], [9.222, 2.305, 6.475], [4.54, 3.841, 9.562], [0.371, 2.28, 4.256]]}}, "run_times": ["melt and quench on the learned potential PET-MAD-S 1.6 (with VASP's single points, to correct its pressure), 6 runs (98 to 105 atoms): 6,285 to 7,640 s each on 4 vCPUs (AMD EPYC).", "r²SCAN+rVV10 relaxation in VASP, 6 runs (98 to 105 atoms): 227 to 2,276 s each on 16 vCPUs (AMD EPYC, Intel Xeon).", "r²SCAN response to a field in VASP, 3 runs (100 to 105 atoms): 607 to 955 s each on 16 vCPUs (Intel Xeon).", "r²SCAN+rVV10 force constants in VASP, 3 runs (100 to 105 atoms): 433 to 787 s each on 16 vCPUs (AMD EPYC, Intel Xeon).", "r²SCAN+rVV10 elastic constants in VASP, 5 runs (98 to 105 atoms): 565 to 1,068 s each on 16 vCPUs (AMD EPYC, Intel Xeon).", "HSE06 levels in VASP, 3 runs (100 to 105 atoms): 139 to 230 s each on 16 vCPUs (AMD EPYC, Intel Xeon).", "r²SCAN optical spectrum in VASP, 3 runs (100 to 105 atoms): 478 to 577 s each on 16 vCPUs (AMD EPYC).", "r²SCAN response to a field in VASP (again, by damped steps, as the Born charges had missed their sum rule) (105 atoms): 2,264 s on 16 vCPUs (AMD EPYC)."]}